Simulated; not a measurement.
{"formula": "Rb2LaPuTe4", "space_group": "P2/m", "property": "refractive index and optical absorption", "method": {"name": "r²SCAN+rVV10 by independent particles, moved to HSE06's gap, without excitons, local fields, phonons or spin–orbit coupling", "program": "dft", "known_error": "We have no test on magnets, and in our tests on 54 other crystals with direct gaps over 1.2 eV, it missed the refractive index measured below the gap by 3% on average."}, "notes": ["Spin–orbit coupling, which is left out, splits a partly filled f shell, and may change the gap and this spectrum markedly.", "The onsets share the error of HSE06's gap. We have no test on such magnets, and in our tests on four magnetic dioxides of actinides HSE06 missed the measured gap by 0.3 eV on average.", "Coordinates of k are in the reciprocal axes of the conventional cell.", "The remaining notes are on the crystal's structure and ground state.", "A partly filled 5f shell has several states in r²SCAN, and a calculation can end in one that is up to 0.1 eV per atom above the lowest, with another gap and another ranking of the magnetic orders.", "With moments on an open 5f shell, the gap in r²SCAN+rVV10 was typically one to two thirds of HSE06's in our tests, both without spin–orbit coupling, which may narrow them.", "r²SCAN+rVV10 can choose the wrong magnetic order, or give one to a crystal that really has none."], "caution": "Some of these results are doubtful; see the notes after them.", "values": {"refractive_index_at_long_wavelengths": 2.36, "electronic_permittivity": 5.56, "refractive_index_at_589_nm": 2.6, "refractive_index_at_589_nm_by_polarisation": {"nearly perpendicular to the ab plane": 2.38, "along b": 2.7, "at 3° from a": 2.71}, "birefringence_at_long_wavelengths": 0.194, "birefringence_at_589_nm": 0.325, "abbe_number": null, "onset_of_direct_absorption_at_1_per_μm_eV": 2.11, "onset_above_band_gap_eV": 0.37, "onset_of_direct_absorption_at_10_per_μm_eV": 2.87, "direct_absorption_at_589_nm_per_μm": 0.99, "efficiency_of_an_ideal_solar_cell_0.5_μm_thick_by_direct_absorption_percent": 17.0}, "structure": {"cell": {"a": 8.045, "b": 4.687, "c": 8.816, "beta": 107.94}, "sites": [["Rb", "1a", 0, 0, 0], ["Rb", "1e", 0.5, 0.5, 0], ["La", "1f", 0, 0.5, 0.5], ["Pu", "1g", 0.5, 0, 0.5], ["Te", "2m", 0.2419, 0, 0.7088], ["Te", "2n", 0.2711, 0.5, 0.295]], "relaxed_in": "r²SCAN+rVV10", "starting_structure": "a calculated one from the Alexandria database"}, "ground_state": {"method": "r²SCAN+rVV10", "program": "dft", "energy_above_hull_meV_per_atom": 1, "magnetic_order": "ferromagnetic", "kind_of_order_is_decided_in_this_method": false}, "notes_on_the_results": {"notes": ["Every transition is moved up by 1.03 eV, which makes the least direct gap 1.79 eV, as in HSE06. The band gap in HSE06 is 1.74 eV, and without phonons nothing is absorbed between the two.", "The transition across r²SCAN+rVV10's least direct gap, at the zone-boundary point k = (0.5, 0.5, −0.5), is forbidden or nearly so: its Kane energy 2|p|²/m is under 0.01 eV. The first transition at that point whose mean Kane energy is 1 eV or more lies 1.12 eV higher.", "Direct absorption that is under 1 per μm, but can still matter in a thick piece, begins at the least direct gap of 1.79 eV.", "Some polarisation reaches 1 per μm at 1.98 eV, and at 2.77 eV all of them do, a spread of 0.80 eV. The first polarisation lies along b and the last along c, 90° apart. In between, the strongest absorption falls back to 1.2 per μm, at 2.08 eV.", "Up to 9 eV, the mean ε₂, smoothed by 0.1 eV, has peaks of 5.8 at 4.1 eV and 8.0 at 6.5 eV.", "Light of 589 nm lies above the direct gap, so the index there is the real part of a complex one, which we haven't tested and which can change fast with the wavelength. The mean index rises by 0.1476 from 656 to 486 nm, for an Abbe number of 10.8, which doesn't count, since the crystal absorbs at or near those wavelengths.", "Sunlight (AM1.5G) offers 21.3 mA/cm² above the band gap of 1.74 eV, of which a film 500 nm thick on a mirror, with no reflection at its front, absorbs 13.0. With only the radiative loss of a perfect absorber with that gap, a film's efficiency would be 17.0%. That is as uncertain as the absorption near the edge.", "The shift exceeds the gap that it corrects, so the strength of the absorption near the edge is uncertain. Where that absorption is strong, the index is uncertain too, even at long wavelengths. In a magnet one shift for all transitions is crude, and those within an ion's own shell, which colour many such crystals, are missing. With Pu, spin–orbit coupling could lower the edge by anything from almost nothing to about 1.2 eV, and no value from this spectrum is corrected for that. If p, d or f levels of Pu and Te form a band edge, spin–orbit coupling mixes them, which can brighten a weak or forbidden transition, though not one that parity forbids, and can shrink the spread between polarisations. r²SCAN+rVV10 misplaces the f levels of La and Pu, so the transitions from or to them are unreliable.", "The remaining notes are on the crystal's structure and ground state.", "The ground state's moments on plutonium are the spins alone, without the orbital moments that spin–orbit coupling brings. The real moments on plutonium, and their order, may be quite different, or they may vanish.", "The magnetic order is undecided, since the lowest states are too close to rank with confidence.", "The gap depends on the order: in r²SCAN+rVV10 and on the same k-points, another state, with opposed spins and no net moment, has a gap that is 0.41 eV wider."]}, "run_times": {"this_property": ["HSE06 single point with band energies, 2 runs (8 atoms, 45 k-points, bands at 8 k-points, spin-polarised): 15 to 17 min each on 16 vCPUs (Intel Xeon).", "PBEsol+U single point, 2 runs (8 atoms, 12 k-points, spin-polarised): 23 to 52 s each on 4 vCPUs (Intel Xeon).", "PBEsol+U search for the lowest filling of the orbitals (8 atoms, 12 k-points, spin-polarised, light settings): 2.9 min on 4 vCPUs (Intel Xeon).", "r²SCAN+rVV10 single point with independent-particle optics, 2 runs (8 atoms, 128 k-points, spin-polarised): 96 s (1 k-point for the optics, 39 empty bands) and 24 min (78 empty bands, k·p interpolation between the k-points) on 16 vCPUs.", "Together these used 16 vCPU-hours."]}}